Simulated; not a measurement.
{"formula": "ScMgAg4", "space_group": "Cmmm", "property": "plasma frequency and Fermi velocity", "method": {"name": "r²SCAN", "program": "The DFT code and BoltzTraP2 26.3.1", "known_error": "In our tests on 28 metals, its plasma frequencies missed the measured ones by 13% in the median and were mostly too high, most of all in the magnets Fe and FeSn, at 1.7 and 2.6 times the measured."}, "notes": ["BoltzTraP2 interpolated the bands from 808 irreducible k-points. The sums over the Fermi surface are at 300 K, without spin–orbit coupling. The plasma frequency is Drude's, unscreened. All electrons are taken to have one mean free path λ, which isn't calculated. Correlations that make electrons heavier are left out."], "values": {"plasma_frequency_eV": 5.26, "rms_fermi_velocity_1e5_m_per_s": 6.15, "resistivity_times_mean_free_path_1e-16_ohm_m2": 11.6, "lowest_plasma_frequency_eV": 5.1, "highest_plasma_frequency_eV": 5.47, "resistivity_times_mean_free_path_along_best_axis_1e-16_ohm_m2": 10.2, "resistivity_times_mean_free_path_along_worst_axis_1e-16_ohm_m2": 12.8}, "structure": {"cell": {"a": 4.918, "b": 9.015, "c": 4.915}, "sites": [["Sc", "2a", 0, 0, 0], ["Mg", "2c", 0.5, 0, 0.5], ["Ag", "4i", 0, 0.3349, 0], ["Ag", "4j", 0, 0.1681, 0.5]], "relaxed_in": "r²SCAN", "starting_structure": "a calculated one from the Alexandria database"}, "ground_state": {"method": "r²SCAN", "program": "dft", "energy_above_hull_meV_per_atom": 26, "magnetic_order": "none"}, "notes_on_the_results": {"notes": ["The plasma frequency is 5.47 eV along b, 5.22 along c and 5.10 along a, with a root mean square of 5.26. On their own k-mesh, these sums have 0.51 states per eV and atom at the Fermi level.", "The resistivity times λ is 10.2 × 10⁻¹⁶ Ω m² along b, 12.1 along c and 12.8 along a, with a harmonic mean of 11.6."]}, "run_times": {"this_property": ["r²SCAN single point with band energies (6 atoms, 448 k-points, bands at 120 k-points): 14 s on 4 vCPUs (AMD EPYC).", "r²SCAN single point with band energies, 4 runs (6 atoms, 448 k-points): from 7 s (bands at 320 k-points) to 11 s (bands at 808 k-points) on 16 vCPUs (AMD EPYC), summing to 38 s.", "BoltzTraP2, band interpolation and Boltzmann transport, 3 runs (6 atoms, 4 bands): from 7 s (120 irreducible k-points) to 11 s (808 irreducible k-points) on 4 vCPUs (AMD EPYC), summing to 27 s.", "Together these used 13 vCPU-minutes."]}}